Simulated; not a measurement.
{"material": "amorphous Al₅₀Hf₅₀ oxide", "family": "amorphous high-κ oxides", "design": {"base": "Al", "second": "Hf", "second_percent": 50, "third": null, "third_percent": 0, "fourth": null, "fourth_percent": 0, "nitrogen": 0}, "nominal_atomic_percent": {"Al": 18.18, "Hf": 18.18, "O": 63.64}, "method": "One cell of this glass, which learned potentials quenched from the melt and DFT then relaxed. One cell's values scatter about the glass's. Springs kept the hot anions from pairing. So fast a quench leaves more disorder than a real glass has, and the composition may really crystallise or unmix. VASP then calculated the cells in r²SCAN+rVV10 at one k-point, without spin. A cell counts as relaxed if no force is over 0.15 eV/Å. A learned potential proposes how the ions follow a strain or a field, and directions in which it slides are pinned. That can leave one cell's modulus a fifth too high. The moduli are Voigt's averages, an upper bound. Neighbours are counted within 1.32 times the cation's usual distance to its three nearest anions, and their means are over the cations. The mean bond length averages each kind of bond's median. The formation energy is from the elements' crystals and molecules, whose runs had their own cutoff and k-meshes, with no correction. The electrons' responses are plain r²SCAN's. The spectrum is of independent electrons on a finer mesh, with the empty bands raised by HSE06's shift. Tauc's line is fitted where α is 30,000 to 200,000 per cm, and no gap is given where it ends well below the cells' lowest transitions. The index is at 633 nm, from ε∞ in a finite field, with that spectrum's dispersion.", "check_against_measurements": {"summary": "Against measurements on dense films and bulk glasses of oxides and oxynitrides, this method's mean error, and its root-mean-square error in a change, were: density 1% low and 5% (45 cases); Young's modulus 18% low and 21% (29 cases); index 1% high and 3% (34 cases); dielectric constant κ 3% low and 37% (76 cases); Tauc gap 13% low and 23% (31 cases, and 1 with no value). Over amorphous materials of all sorts, they were 1% high and 2% for 50 bond lengths, and 1% high and 13% for 53 coordination numbers. No formation energy or thermal conductivity was compared.", "properties": {"density": {"bar": "met", "least_change_taken_as_resolved": "12%"}, "Young's modulus": {"bar": "missed, with an error in a change of 21% (23% among films), against a bar of 11% and 64% for predicting no change", "least_change_taken_as_resolved": "26%"}, "refractive index": {"bar": "missed, with an error in a change of 4.1% among films, against a bar of 3.5% and 19% for predicting no change", "least_change_taken_as_resolved": "7%"}, "dielectric constant κ": {"bar": "missed, with an error in a change of 37% (45% among films), against a bar of 15% and 90% for predicting no change", "least_change_taken_as_resolved": "57%"}, "Tauc gap": {"bar": "missed, with an error in a change of 23%, against a bar of 9% and 39% for predicting no change", "least_change_taken_as_resolved": "26%"}, "mean bond length": {"bar": "missed, with an error in a change of 2.7% among films, against a bar of 2% and 22% for predicting no change", "least_change_taken_as_resolved": "4%"}, "mean coordination number": {"bar": "missed, with an error in a change of 13% (15% among films), against a bar of 10% and 69% for predicting no change", "least_change_taken_as_resolved": "17%"}}}, "atoms_in_the_cell": {"Al": 18, "Hf": 18, "O": 63}, "density_g_per_cm3": 6.737, "youngs_modulus_gpa": 157.812, "mean_coordination": 5.528, "mean_bond_length_angstrom": 1.986, "formation_energy_ev_per_atom": -3.478, "static_dielectric_constant": 13.196, "refractive_index": 1.903, "tauc_gap_ev": 5.629, "bulk_modulus_gpa": 130.94, "shear_modulus_gpa": 60.738, "electronic_dielectric_constant": 3.536, "hse06_gap_between_levels_at_gamma_ev": 5.451, "failures": [], "structure_from_the_learned_potential": {"cubic_cell_side_angstrom": 10.507, "positions_angstrom": {"Al": [[9.632, 7.131, 1.772], [8.209, 8.04, 4.594], [3.527, 2.056, 8.799], [3.099, 9.675, 9.487], [1.036, 3.812, 8.248], [7.372, 3.78, 6.3], [4.334, 4.867, 1.206], [1.529, 5.743, 10.469], [9.352, 2.547, 7.537], [4.13, 4.257, 7.359], [1.887, 2.436, 1.071], [7.357, 4.743, 1.847], [2.735, 6.061, 6.222], [4.927, 9.512, 1.707], [4.115, 6.767, 9.12], [6.183, 7.278, 2.393], [0.042, 8.502, 9.871], [1.771, 5.224, 2.698]], "Hf": [[9.503, 9.601, 7.143], [1.685, 8.293, 4.887], [8.868, 2.004, 2.035], [9.898, 6.185, 7.276], [0.24, 1.001, 9.661], [9.939, 9.861, 3.177], [5.25, 1.931, 2.273], [7.182, 0.963, 5.136], [7.298, 6.761, 10.247], [7.451, 10.202, 0.037], [2.866, 0.802, 4.002], [6.643, 2.909, 9.646], [4.857, 4.119, 4.462], [6.835, 6.553, 7.104], [5.772, 9.881, 7.836], [4.874, 8.771, 4.808], [0.157, 2.893, 4.885], [2.051, 8.201, 1.662]], "O": [[0.852, 4.266, 3.785], [10.213, 0.973, 7.562], [5.682, 0.459, 0.965], [7.719, 10.433, 6.924], [5.788, 6.27, 8.884], [4.95, 3.104, 8.443], [5.724, 5.984, 1.268], [6.601, 7.485, 4.126], [1.597, 7.56, 10.25], [1.932, 4.183, 1.016], [3.301, 4.489, 5.715], [0.758, 5.407, 8.878], [3.419, 9.419, 0.742], [10.324, 8.013, 8.127], [6.962, 8.713, 9.127], [8.664, 10.357, 1.739], [7.998, 1.836, 0.22], [8.58, 7.729, 6.292], [8.264, 5.295, 6.098], [8.278, 6.21, 8.5], [6.473, 8.552, 1.147], [3.415, 5.908, 0.026], [5.514, 0.033, 5.805], [1.084, 6.641, 6.079], [9.183, 7.469, 0.061], [7.757, 3.248, 7.98], [5.725, 4.934, 6.454], [3.396, 5.832, 7.826], [9.562, 7.789, 3.476], [2.616, 3.25, 7.863], [4.236, 2.342, 4.072], [8.747, 3.868, 2.449], [6.233, 2.799, 5.432], [1.611, 9.697, 3.208], [8.696, 2.448, 5.8], [9.991, 1.362, 3.654], [7.091, 1.561, 3.139], [0.172, 8.818, 1.409], [0.007, 3.918, 6.791], [2.241, 1.809, 9.969], [1.362, 9.867, 9.382], [3.948, 0.398, 8.482], [5.806, 8.17, 6.574], [1.7, 1.806, 5.199], [4.971, 3.228, 0.635], [0.606, 6.129, 1.525], [2.991, 1.607, 2.107], [4.734, 10.439, 3.275], [0.25, 1.712, 1.087], [7.408, 4.586, 0.047], [9.358, 10.0, 9.575], [1.936, 7.031, 3.315], [6.51, 0.838, 9.054], [8.163, 9.794, 4.358], [7.927, 6.453, 1.956], [0.105, 9.435, 5.446], [4.129, 8.466, 8.772], [3.596, 4.92, 2.855], [6.066, 3.994, 2.856], [4.539, 8.044, 2.759], [3.543, 7.321, 5.372], [3.069, 9.71, 5.29], [10.305, 2.89, 9.074]]}}, "structure_relaxed_by_dft": {"cubic_cell_side_angstrom": 10.507, "positions_angstrom": {"Al": [[9.636, 7.128, 1.775], [8.211, 8.04, 4.595], [3.53, 2.063, 8.803], [3.098, 9.687, 9.474], [1.035, 3.82, 8.253], [7.367, 3.786, 6.301], [4.328, 4.856, 1.208], [1.526, 5.747, 10.472], [9.357, 2.554, 7.535], [4.136, 4.262, 7.366], [1.891, 2.431, 1.069], [7.344, 4.749, 1.856], [2.735, 6.063, 6.224], [4.932, 9.529, 1.699], [4.114, 6.774, 9.124], [6.172, 7.281, 2.387], [0.051, 8.507, 9.876], [1.765, 5.219, 2.693]], "Hf": [[9.497, 9.594, 7.157], [1.679, 8.29, 4.885], [8.859, 2.008, 2.034], [9.904, 6.18, 7.28], [0.228, 1.004, 9.666], [9.945, 9.863, 3.164], [5.242, 1.935, 2.279], [7.184, 0.966, 5.13], [7.311, 6.745, 10.247], [7.455, 10.192, 0.034], [2.874, 0.805, 4.02], [6.653, 2.898, 9.641], [4.857, 4.115, 4.473], [6.841, 6.564, 7.111], [5.773, 9.888, 7.828], [4.872, 8.77, 4.804], [0.147, 2.885, 4.886], [2.078, 8.207, 1.665]], "O": [[0.857, 4.247, 3.78], [10.203, 0.974, 7.566], [5.693, 0.472, 0.963], [7.715, 10.438, 6.923], [5.788, 6.275, 8.896], [4.962, 3.102, 8.437], [5.726, 5.966, 1.285], [6.6, 7.489, 4.115], [1.598, 7.561, 10.258], [1.945, 4.18, 1.001], [3.306, 4.49, 5.721], [0.751, 5.417, 8.879], [3.427, 9.433, 0.726], [10.327, 8.007, 8.133], [6.969, 8.71, 9.111], [8.662, 10.355, 1.732], [8.022, 1.829, 0.207], [8.569, 7.731, 6.299], [8.262, 5.301, 6.104], [8.286, 6.215, 8.505], [6.463, 8.557, 1.141], [3.42, 5.923, 0.041], [5.509, 0.039, 5.792], [1.083, 6.642, 6.081], [9.184, 7.481, 0.068], [7.76, 3.251, 7.978], [5.727, 4.938, 6.461], [3.402, 5.842, 7.827], [9.567, 7.79, 3.475], [2.621, 3.268, 7.883], [4.238, 2.334, 4.086], [8.728, 3.872, 2.47], [6.231, 2.8, 5.433], [1.622, 9.691, 3.209], [8.693, 2.447, 5.798], [9.98, 1.357, 3.656], [7.092, 1.557, 3.136], [0.184, 8.817, 1.409], [0.013, 3.924, 6.787], [2.237, 1.797, 9.966], [1.356, 9.867, 9.378], [3.951, 0.407, 8.475], [5.8, 8.171, 6.566], [1.694, 1.804, 5.212], [4.969, 3.225, 0.619], [0.593, 6.109, 1.521], [2.992, 1.608, 2.115], [4.74, 10.446, 3.27], [0.249, 1.717, 1.097], [7.418, 4.574, 0.055], [9.36, 9.991, 9.566], [1.938, 7.02, 3.305], [6.514, 0.836, 9.054], [8.163, 9.791, 4.352], [7.926, 6.461, 1.951], [0.095, 9.424, 5.456], [4.13, 8.471, 8.77], [3.589, 4.904, 2.854], [6.05, 3.971, 2.848], [4.523, 8.055, 2.747], [3.538, 7.317, 5.364], [3.07, 9.705, 5.288], [10.306, 2.895, 9.073]]}}, "run_times": ["melt and quench on the learned potential PET-MAD-S 1.6 (with VASP's single points, to correct its pressure), 6 runs (99 atoms): 3,364 to 6,423 s each on 4 vCPUs (AMD EPYC, Intel Xeon).", "r²SCAN+rVV10 relaxation in VASP, 6 runs (99 atoms): 219 to 414 s each on 16 vCPUs (AMD EPYC, Intel Xeon).", "r²SCAN response to a field in VASP, 4 runs (99 atoms): 849 to 1,411 s each on 16 vCPUs (AMD EPYC, Intel Xeon).", "r²SCAN+rVV10 force constants in VASP, 4 runs (99 atoms): 440 to 709 s each on 16 vCPUs (AMD EPYC, Intel Xeon).", "r²SCAN+rVV10 elastic constants in VASP, 6 runs (99 atoms): 733 to 1,161 s each on 16 vCPUs (AMD EPYC).", "HSE06 levels in VASP, 4 runs (99 atoms): 111 to 274 s each on 16 vCPUs (AMD EPYC, Intel Xeon).", "r²SCAN optical spectrum in VASP, 4 runs (99 atoms): 418 to 711 s each on 16 vCPUs (AMD EPYC, Intel Xeon)."]}